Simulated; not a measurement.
{"formula": "GaC4N2H4Cl3", "space_group": "C2/c", "property": "Seebeck coefficient against doping and temperature", "of": {"carriers": "electrons"}, "method": {"name": "Boltzmann equation at a constant relaxation time, on r²SCAN's bands with spin–orbit coupling and without rVV10", "program": "The DFT code and BoltzTraP2 26.3.1", "known_error": "In our only tests with gaps over 1 eV in r²SCAN, on three oxides and TiCoSb, whose gaps reach 2.2 eV, it fell short of all 14 measured coefficients, typically by a third. Our checks add no k-points between the lines that a note describes, so a value can occasionally be off by several times what they show, above all where many bands cross near an edge, as in a supercell."}, "notes": ["Each mass is that of one parabolic band with as many electrons and the same conductivity or Seebeck coefficient.", "While one sign of carrier conducts, the coefficient depends on how the relaxation time changes with energy, and not on its length. The second set of values has scattering in proportion to the density of states, which in doped crystals missed measurements by more, nearly always falling short, and sometimes had the wrong sign.", "The highest power factor is sought among the dopings of 10¹⁷ to 10²¹ per cm³ that give the coefficient the carriers' own sign, and leave the Fermi level within 0.5 eV of the gap.", "Doping only moves the Fermi level in the static crystal's bands, which is crude at 10²¹ per cm³. Phonon drag and polarons are left out, and whether the crystal can be so doped or so heated isn't calculated.", "The remaining notes are on the crystal's structure and ground state.", "The gap in r²SCAN+rVV10 is typically 20 to 30% too narrow, by our tests."], "caution": "Some of these results are doubtful; see the notes after them.", "values": {"net_doping_per_cm3": [1e+18, 1e+19, 1e+20, 1e+21], "seebeck_coefficient_microvolt_per_K": {"300 K": [-690, -491, -293, -98], "600 K": [-741, -542, -344, -144], "900 K": [-762, -564, -365, -162]}, "seebeck_coefficient_with_scattering_by_density_of_states_microvolt_per_K": {"300 K": [-669, -471, -273, -80], "600 K": [-721, -522, -324, -122], "900 K": [-745, -547, -348, -144]}, "seebeck_coefficient_by_axis_microvolt_per_K": {"best conducting": {"300 K": [-699, -500, -302, -105], "600 K": [-742, -544, -345, -142], "900 K": [-761, -562, -363, -159]}, "second": {"300 K": [-674, -476, -276, -78], "600 K": [-731, -532, -334, -137], "900 K": [-758, -560, -361, -160]}, "third": {"300 K": [-719, -521, -328, -168], "600 K": [-797, -599, -400, -199], "900 K": [-804, -605, -406, -200]}}, "conductivity_over_relaxation_time_1e18_per_ohm_m_s": {"300 K": [0.0057, 0.057, 0.56, 4.5], "600 K": [0.0037, 0.037, 0.37, 3.1], "900 K": [0.0026, 0.026, 0.26, 2.2]}, "conductivity_over_relaxation_time_by_axis_1e18_per_ohm_m_s": {"best conducting": {"300 K": [0.01, 0.1, 1.0, 8.5], "600 K": [0.0069, 0.069, 0.68, 5.8], "900 K": [0.0048, 0.048, 0.47, 4.1]}, "second": {"300 K": [0.0066, 0.066, 0.64, 4.5], "600 K": [0.0038, 0.038, 0.37, 3.0], "900 K": [0.0026, 0.026, 0.25, 2.1]}, "third": {"300 K": [0.00048, 0.0048, 0.047, 0.45], "600 K": [0.00047, 0.0047, 0.047, 0.47], "900 K": [0.00041, 0.0041, 0.041, 0.39]}}, "fermi_level_above_the_conduction_band_bottom_eV": {"300 K": [-0.16, -0.1, -0.04, 0.04], "600 K": [-0.36, -0.24, -0.12, 0.01], "900 K": [-0.59, -0.41, -0.23, -0.04]}, "conductivity_mass_in_electron_masses": {"300 K": [4.9, 4.9, 5.0, 6.3], "600 K": [7.6, 7.6, 7.7, 9.1], "900 K": [11, 11, 11, 13]}, "seebeck_mass_in_electron_masses": {"300 K": [4.6, 4.6, 4.5, 3.5], "600 K": [3.4, 3.4, 3.3, 2.9], "900 K": [2.7, 2.7, 2.6, 2.3]}, "highest_power_factor_over_relaxation_time_1e10_W_per_m_K2_s": {"300 K": 6.4, "600 K": 7.1, "900 K": 6.1}, "doping_at_that_power_factor_per_cm3": {"300 K": 4e+20, "600 K": 6e+20, "900 K": 7e+20}, "seebeck_coefficient_at_that_power_factor_microvolt_per_K": {"300 K": -184, "600 K": -194, "900 K": -200}, "gap_of_these_bands_eV": 3.48}, "structure": {"cell": {"a": 10.996, "b": 6.298, "c": 11.473, "beta": 101.4}, "sites": [["Ga", "4e", 0, 0.2205, 0.25], ["C", "8f", 0.1699, 0.0883, 0.4858], ["C", "8f", 0.2367, 0.3966, 0.4139], ["N", "8f", 0.1572, 0.2345, 0.4002], ["H", "8f", 0.1062, 0.0445, 0.9737], ["H", "8f", 0.2259, 0.4844, 0.8446], ["Cl", "4e", 0, 0.8728, 0.25], ["Cl", "8f", 0.1098, 0.3799, 0.135]], "relaxed_in": "r²SCAN+rVV10", "starting_structure": "a measured one from the Crystallography Open Database"}, "ground_state": {"method": "r²SCAN+rVV10", "program": "dft", "energy_above_hull_meV_per_atom": 205, "magnetic_order": "none"}, "notes_on_the_results": {"notes": ["The bands have a gap of 3.48 eV, against a gap of 3.49 eV without spin–orbit coupling.", "Within 0.3 eV of their bottom, the conduction bands have minima at the zone-boundary point k = (0.5, 0.5, −0.5) (2 valleys) and at a point near k = (0, 0.44, 0.5) (2 valleys, 0.13 eV higher). Here k is in the reciprocal axes of the conventional cell. Valleys with a barrier of under 15 meV between them count as one. Where two bands cross, the interpolation can make the crossing look like a valley.", "The sums count the calculated bands' states within 1.2 eV of the band edges, with BoltzTraP2's limit on the Fermi function's argument (fd._FD_XMAX) set to 60. For the second set, our script finds the mean squared velocity at each energy in bins of 0.005 meV, on up to eight randomly shifted k-meshes.", "BoltzTraP2 interpolated the bands from 414 k-points that symmetry leaves distinct, and misses further points near the edges by about 1 meV. The crystal's lattice planes lie up to 11.2 Å apart, so each k-point near a band edge was put on a line of 12 across the zone, at right angles to those planes. As a check, the sums were repeated with lines of half as many, and with a Fourier series that is smoother from one line to the next, each time with other random shifts. That changes the given tables of Seebeck coefficients and conductivities by 2% or less, with a coefficient's size taken as at least 86 μV/K and at most 500.", "The values without an axis are for grains of all orientations side by side. In so low a symmetry the axes are the conductivity's principal ones, which are found anew at each doping and temperature. It can conduct under 5% as well along the third as it does at best, so the coefficient there is of little use."]}, "run_times": {"this_property": ["r²SCAN single point (28 atoms, 24 k-points): 10 s on 4 vCPUs (AMD EPYC).", "r²SCAN single point (28 atoms, 108 k-points): 11 s on 16 vCPUs (AMD EPYC).", "r²SCAN single point with band energies, 3 runs (28 atoms, 24 k-points): from 7 s (bands at 32 k-points) to 16 s (bands at 79 k-points) on 16 vCPUs (AMD EPYC), summing to 30 s.", "r²SCAN+SOC single point with band energies, 2 runs (28 atoms, 24 k-points): 26 s (bands at 34 k-points) and 64 s (bands at 106 k-points) on 16 vCPUs (AMD EPYC).", "r²SCAN+SOC single point with band energies, 2 runs (28 atoms, 24 k-points, bands at 158 k-points): 66 s to 4.2 min each on 16 vCPUs (Intel Xeon).", "BoltzTraP2, band interpolation and Boltzmann transport, 3 runs (28 atoms, 18 bands): from 18 s (210 irreducible k-points) to 25 s (414 irreducible k-points) on 4 vCPUs (AMD EPYC), summing to 64 s.", "BoltzTraP2, band interpolation and search for valleys (28 atoms, 18 bands, 104 irreducible k-points): 2 s on 4 vCPUs (Intel Xeon).", "Together these used 2.1 vCPU-hours."]}}